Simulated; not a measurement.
{"formula": "Sc2CoAu", "space_group": "P4/mmm", "property": "Bader charges", "method": {"name": "r²SCAN, with Bader's analysis of the density", "program": "our DFT code", "known_error": "In our tests on over 100 crystals, our DFT code's and VASP's mean charges of an element differed by 0.01 e in the median, and by about 0.3 e at most, in perchlorates, where our DFT code's match a calculation with all the electrons."}, "notes": ["A Bader charge is not an oxidation state: in a salt it's usually smaller, and in an alloy it also counts how the atoms share the space.", "Our own script averages the atoms' charges, and gives any maximum of the density on a bond between two like atoms of a non-metal or metalloid to those atoms.", "Electrons between the atoms, as in an electride, count as an atom's unless the density has a maximum there.", "The values leave out spin–orbit coupling.", "The remaining notes are on the crystal's structure and ground state.", "r²SCAN puts the magnetic metals Cr, Fe and Co too low in energy beside many of their compounds, so one that has been made can seem unstable, most of all where that element is among its competing phases.", "r²SCAN can give a metal moments that are too large, or that the real one lacks, and can choose the wrong order."], "caution": "The crystal's structure or ground state is in some doubt; see the notes after the results.", "values": {"mean_charges_e": {"Sc": 1.56, "Co": -1.16, "Au": -1.97}, "mean_basin_volumes_Å3": {"Sc": 11.0, "Co": 21.4, "Au": 27.9}}, "structure": {"cell": {"a": 4.594, "c": 3.378}, "sites": [["Sc", "2e", 0, 0.5, 0.5], ["Co", "1a", 0, 0, 0], ["Au", "1c", 0.5, 0.5, 0]], "relaxed_in": "r²SCAN", "starting_structure": "a calculated one from the Alexandria database"}, "ground_state": {"method": "r²SCAN", "program": "our DFT code", "energy_above_hull_meV_per_atom": 40, "magnetic_order": "ferromagnetic"}, "notes_on_the_results": {"notes": ["The remaining notes are on the crystal's structure and ground state.", "The crystal lies 40 meV per atom above another structure of this formula, one from Alexandria in space group P4/mmm too but with its atoms arranged differently."]}, "run_times": {"this_property": ["Our DFT code, r²SCAN single point with Bader charges (4 atoms, 2,800 k-points, spin-polarised): 2.4 min on 4 vCPUs (Intel Xeon)."]}}